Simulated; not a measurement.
{"formula": "La4AuAsS2", "space_group": "P2/m", "property": "orbital make-up of the electronic states", "method": {"name": "r²SCAN+rVV10, with Löwdin's projections of the states", "program": "our DFT code", "known_error": "In our tests on 61 crystals, our DFT code and VASP agreed within 0.05 eV on a centre and 1 point on a share nine times in ten, but another choice of orbitals often changes a share by 10 to 60% of itself, and typically moves a centre by 0.1 eV, or by 0.3 for an early metal's d and 0.7 for a metal's p."}, "notes": ["Our DFT code projects the states on free atoms' orbitals, made orthogonal by Löwdin's method, and our own script averages over energy, so counts and shares are approximate.", "A shell's centre is the mean energy of the middle 80% of its filled states, over all its element's atoms, and its marks are the means around their 10% and 90% points. Its count includes its share of the bonds, so a formally empty shell has one too.", "Energies are from the Fermi level, and states are counted down to −12 eV, or −17 for La 5d, As 4s, As 4p and S 3p. A shell may have gaps between its marks, so its centre is a mean and needn't be a level. Weight in a distant band can pull a mark far out, and the centre too.", "Densities of states are of both spins, and are converged to about 5%, except beside narrow peaks and in dips. Those at the Fermi level are averaged over about 0.1 eV, so beside a steep edge they take in its tail.", "The rest of the states lies in shells that aren't named, such as most elements' outer s, or in no orbital, as between the atoms. Most metals' empty p shells aren't projected on, so their neighbours' counts and shares take in part of that weight.", "The d shell of La is wide enough to take in part of the neighbours' states, so its weight in the filled states and at the Fermi level can be too high.", "The f shell of La is empty in the free atom, so its count is mixed in from other states, and its weight in the filled states and at the Fermi level depends much on the projection.", "These states are calculated without spin–orbit coupling, which would split Au 5d."], "values": {"filled_shells": {"La 5d": {"electrons_per_atom": 2.1, "centre_eV": -2.69, "lower_mark_eV": null, "upper_mark_eV": -0.2}, "La 4f": {"electrons_per_atom": 0.2, "centre_eV": -2.66, "lower_mark_eV": -4.9, "upper_mark_eV": -0.2}, "Au 5d": {"electrons_per_atom": 9.5, "centre_eV": -5.21, "lower_mark_eV": -5.4, "upper_mark_eV": -4.8}, "As 4s": {"electrons_per_atom": 1.5, "centre_eV": -10.38, "lower_mark_eV": -10.4, "upper_mark_eV": -10.3}, "As 4p": {"electrons_per_atom": 3.7, "centre_eV": -2.39, "lower_mark_eV": -3.1, "upper_mark_eV": -2.0}, "S 3p": {"electrons_per_atom": 4.5, "centre_eV": -4.38, "lower_mark_eV": -5.1, "upper_mark_eV": -3.6}}, "states_at_the_fermi_level_per_eV_per_atom": 0.67, "mean_states_per_eV_per_atom_in_ranges_from_the_fermi_level": {"−1.5 to 0 eV": 0.33, "−0.3 to 0 eV": 0.56, "0 to 0.3 eV": 0.73, "0 to 1.5 eV": 0.81}, "shares_at_the_fermi_level_percent": {"La 5d": 71, "La 4f": 8, "S 3p": 3, "As 4p": 2, "Au 5d": 1, "the rest": 15}, "states_at_the_fermi_level_per_eV_per_atom_of_its_element": {"La 5d": 0.96, "La 4f": 0.11, "Au 5d": 0.053, "As 4s": 0.003, "As 4p": 0.093, "S 3p": 0.076}}, "structure": {"cell": {"a": 7.389, "b": 4.242, "c": 7.393, "beta": 108.93}, "sites": [["La", "2m", 0.2527, 0, 0.7419], ["La", "2n", 0.2592, 0.5, 0.2628], ["Au", "1a", 0, 0, 0], ["As", "1e", 0.5, 0.5, 0], ["S", "1f", 0, 0.5, 0.5], ["S", "1g", 0.5, 0, 0.5]], "relaxed_in": "r²SCAN+rVV10", "starting_structure": "a calculated one from the Alexandria database"}, "ground_state": {"method": "r²SCAN+rVV10", "program": "our DFT code", "energy_above_hull_meV_per_atom": 79, "magnetic_order": "none"}, "notes_on_the_results": {"notes": ["Part of La 5d lies far down, among the s bands, which pull its lower mark down to −7.6 eV, so that isn't given as a value.", "Within 1.5 eV of the Fermi level the density of states, per eV and atom and averaged over about 0.1 eV, is highest (1.35) at the upper end of that range. Unaveraged, it is under 0.002, as in a gap or a very light band, from about −1.63 to −0.93 eV."]}, "run_times": {"this_property": ["Our DFT code, r²SCAN+rVV10 single point with density of states (8 atoms, 225 k-points, 1,600-point k-mesh for the density of states): 41 s on 16 vCPUs (AMD EPYC)."]}}